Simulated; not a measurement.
{"formula": "La3AlO6", "space_group": "Cmc2_1", "property": "lattice thermal conductivity", "of": {"temperature_K": 300}, "method": {"name": "the phonons' Boltzmann equation with three-phonon, four-phonon and isotope scattering, and wave-like tunnelling between branches, on forces from r²SCAN", "program": "The DFT code, phono3py 4.13 and FourPhonon 1.3, with our own scripts for the force constants", "known_error": "In our test of r²SCAN near 300 K on 44 crystals that are bonded in three dimensions, it lay typically 13% above single crystals' measured values and 50% above polycrystals', and one in ten was off by a factor of 2."}, "notes": ["The crystal is taken as perfectly ordered, and any mixing of its elements on one kind of site, as in a solid solution, would usually lower the conductivity, and greatly if their masses differ widely.", "The conductivity is a mean over directions, for the perfect lattice as it is at 0 K, whether or not that survives to this temperature.", "The force constants were fitted to the forces in 70 randomly displaced supercells, with Born charges found by perturbation theory with r²SCAN.", "The strongest bonds set the cubic forces' share, which says little of a loosely held atom.", "The carriers' medians are weighted by the heat that each mode carries, and that of the free path needn't be the product of the other two. These medians follow whichever modes still carry the heat, so more scattering can raise them.", "Branches are counted from the lowest at each wavevector.", "The phonons' mesh has 270 wavevectors, and a listed mode's share of the heat is that of all its equivalent wavevectors together. The modes nearest Γ also stand for the longer waves that the mesh misses, so their shares, and those of the lowest frequencies, depend on the mesh.", "Tunnelling between branches is in the conductivity, and is left out of the shares of the heat and of the medians.", "The grains' walls are taken to scatter every phonon. The values by axis within one grain have the bulk crystal's tunnelling.", "An element's sites are numbered in the order in which the structure lists them.", "Wavevectors q are in the reciprocal axes of the conventional cell. After ≡ comes the shortest equivalent one.", "The remaining notes are on the crystal's structure and ground state.", "The gap in r²SCAN is typically 20 to 30% too narrow, by our tests."], "values": {"conductivity_W_per_m_K": 3.1, "conductivity_by_axis_W_per_m_K": {"a": 2.9, "b": 2.3, "c": 4.1}, "isotopically_pure_conductivity_W_per_m_K": 3.1, "conductivity_in_100_nm_grains_W_per_m_K": 2.2, "conductivity_by_axis_within_one_100_nm_grain_W_per_m_K": {"a": 2.0, "b": 1.7, "c": 2.8}, "frequency_below_which_heat_is_carried_in_100_nm_grains_cm-1": {"50%": 61, "90%": 321}, "percent_of_heat_by_the_lowest_three_branches_in_100_nm_grains": 60, "lattice_thermal_diffusivity_mm2_per_s": 1.5, "isochoric_heat_capacity_MJ_per_m3_K": 2.14, "heat_carriers": {"median_free_path_nm": 37, "median_speed_km_per_s": 2.7, "median_lifetime_ps": 11, "percent_of_heat_capacity_that_carries_half_the_heat": 0.47}, "frequency_below_which_heat_is_carried_cm-1": {"50%": 48, "90%": 207}, "percent_of_heat_by_frequency_cm-1": {"0 to 50": 52, "50 to 100": 27, "100 to 150": 7, "150 to 200": 3, "200 to 250": 2, "250 to 300": 1, "300 to 350": 2, "350 to 400": 2, "over 400": 3}, "percent_of_heat_by_branch": {"1": 16, "2": 32, "3": 24, "4": 4, "5": 2, "6": 1, "7 to 60": 20}, "modes_that_carry_the_most_heat": [{"branch": 3, "at": "q = (0, 0, 1/9)", "equivalent_wavevectors": 2, "frequency_cm-1": 42, "speed_km_per_s": 6.2, "lifetime_ps": 42, "percent_of_heat": 8.5}, {"branch": 3, "at": "q = (1/5, 0, 0)", "equivalent_wavevectors": 2, "frequency_cm-1": 41, "speed_km_per_s": 5.6, "lifetime_ps": 24, "percent_of_heat": 4.6}, {"branch": 2, "at": "q = (1/5, 0, 1/9)", "equivalent_wavevectors": 4, "frequency_cm-1": 31, "speed_km_per_s": 3.0, "lifetime_ps": 43, "percent_of_heat": 4.1}, {"branch": 2, "at": "q = (0, 0, 1/9)", "equivalent_wavevectors": 2, "frequency_cm-1": 21, "speed_km_per_s": 3.1, "lifetime_ps": 71, "percent_of_heat": 3.5}, {"branch": 2, "at": "q = (1/5, 1/3, 0)", "equivalent_wavevectors": 4, "frequency_cm-1": 36, "speed_km_per_s": 3.0, "lifetime_ps": 30, "percent_of_heat": 3.4}, {"branch": 3, "at": "q = (1/5, 0, 1/9)", "equivalent_wavevectors": 4, "frequency_cm-1": 55, "speed_km_per_s": 5.2, "lifetime_ps": 11, "percent_of_heat": 3.2}, {"branch": 2, "at": "q = (1/5, 1/3, 1/9)", "equivalent_wavevectors": 8, "frequency_cm-1": 40, "speed_km_per_s": 2.7, "lifetime_ps": 18, "percent_of_heat": 3.0}, {"branch": 3, "at": "q = (0, 1/3, 0)", "equivalent_wavevectors": 2, "frequency_cm-1": 53, "speed_km_per_s": 5.3, "lifetime_ps": 10, "percent_of_heat": 2.5}], "heat_capacity_weighted_anharmonic_linewidth_percent_of_frequency": 2.5, "cubic_forces_at_classical_thermal_displacements_percent_of_harmonic": 16, "four_phonon_percent_of_heat_carrying_phonons_scattering": 7, "tunnelling_percent_of_conductivity": 12}, "structure": {"cell": {"a": 9.367, "b": 11.782, "c": 5.637}, "sites": [["La", "4a", 0, 0.1062, 0], ["La", "8b", 0.1929, 0.3924, 0.0357], ["Al", "4a", 0, 0.307, 0.5763], ["O", "4a", 0, 0.2875, 0.2642], ["O", "4a", 0, 0.4487, 0.6876], ["O", "8b", 0.147, 0.2418, 0.726], ["O", "8b", 0.159, 0.0107, 0.2715]], "relaxed_in": "r²SCAN", "starting_structure": "a calculated one from the Materials Project"}, "ground_state": {"method": "r²SCAN", "program": "dft", "energy_above_hull_meV_per_atom": 23, "magnetic_order": "none"}, "notes_on_the_results": {"notes": ["The conductivity would be 7% higher without four-phonon scattering, and unchanged in the relaxation-time approximation.", "Our own correction for the longest sound waves, which phono3py's mesh samples poorly, gives 16% of the conductivity.", "Tunnelling isn't calculated again for the mean values without four-phonon scattering, with one isotope of each element and in grains, but is held at 0.39 W/(m K).", "By the fitted force constants, the lowest optical mode at Γ is 67 cm⁻¹, with 91% of its kinetic energy on La (67% on La2 and 24% on La1); and the lowest mode of the waves that double the cell, at the zone-boundary point q = (1, 0, 0) ≡ (0, 1, 0), is 45 cm⁻¹, with 86% of its kinetic energy on La (84% on La2) and 11% on O.", "A separate calculation of its harmonic spectrum, by frozen waves, found no imaginary mode at its own wavevectors."]}, "run_times": {"this_property": ["Drawing of randomly displaced supercells: 2 s on 4 vCPUs (AMD EPYC).", "r²SCAN single point, 66 runs: from 11 s (80 atoms, 4 k-points) to 44 s (100 atoms, 2×2×2 k-mesh) on 16 vCPUs (AMD EPYC), summing to 20 min.", "r²SCAN single point, 8 runs: from 18 s to 30 s (both of those: 60 atoms, 4 k-points) on 4 vCPUs (AMD EPYC), summing to 3.2 min.", "r²SCAN DFPT permittivity and Born charges with their ground state (20 atoms, 32 k-points, further k-points of its own for the field's response): 16 s on 16 vCPUs (AMD EPYC).", "phono3py and FourPhonon, phonon Boltzmann transport with three-phonon scattering and randomly sampled four-phonon processes, after a fit of force constants to given forces (20 atoms, 270 three-phonon q-points): 6.1 min on 16 vCPUs (Intel Xeon).", "Together these used 7.3 vCPU-hours."]}}